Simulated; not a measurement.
{"formula": "Ba3ZnSb2O9", "space_group": "P6_3/mmc", "property": "the electronic and static permittivities, Born charges and optical vibrations at Γ", "method": {"name": "the dielectric response, starting from the crystal as relaxed in PBE+D3", "program": "our DFT code", "run_in": "PBE+D3", "as_run": ["Our DFT code calculated the response to a field and the vibrations at Γ by perturbation theory in PBE+D3, for the relaxed crystal."], "by_quantity": ["birefringence: PBE+D3, of the electrons alone, at long wavelengths; in size", "refractive index: PBE+D3, of the electrons alone, at long wavelengths"], "in_general": "Perturbation theory gives the electronic permittivity and, except in most magnets, the Born charges. Where it can't take the ground state's functional, another stands in. Harmonic vibrations give the ions' part. Against measurements, r²SCAN's electronic permittivity was typically 5% off (HSE06's 2%), at worst 31% high or 66% low, and the top frequency 3%. Across 120 crystals, r²SCAN's static permittivity was typically 4% off below 20, and 21% above. Our DFT code gives the electrons' response and force constants. A repeat uses VASP. Our own scripts take slopes where runs give only forces or Berry phases, impose symmetry and sum rules, find the modes, and apply Gonze and Lee's formulas."}, "notes": ["Our DFT code calculated the response to a field and the vibrations at Γ by perturbation theory in PBE+D3, for the relaxed crystal."], "caution": "Some of these results are doubtful; see the notes after them.", "structure": {"cell": {"a": 5.873, "c": 14.565}, "sites": [["Ba", "2b", 0, 0, 0.25], ["Ba", "4f", "1/3", "2/3", 0.0876], ["Zn", "2a", 0, 0, 0], ["Sb", "4f", "1/3", "2/3", 0.6516], ["O", "6h", 0.5163, 0.0326, 0.25], ["O", "12k", 0.1683, 0.3366, 0.5839]], "relaxed_in": "PBE+D3", "starting_structure": "a measured one from the Crystallography Open Database"}, "values": {"electronic_permittivity": 4.37, "static_permittivity": null, "refractive_index": 2.09, "birefringence": 0.041, "lowest_optical_vibration_at_Γ_in_cm⁻¹": -49, "highest_vibration_at_Γ_without_the_longitudinal_shift_in_cm⁻¹": 728, "highest_vibration_at_Γ_with_the_longitudinal_shift_in_cm⁻¹": 728}, "notes_on_the_results": {"notes": ["Electronic permittivity ε∞, with the ions held: 4.31 in the plane of a and b and 4.48 along c, with a mean of 4.37. Well below the gap and above the vibrations, the mean gives a refractive index of 2.090, and the birefringence is 0.041, with the higher index for a field along c.", "Born charges in e, as means over directions: Ba1 +2.76, Ba2 +2.85, Zn +2.87, Sb +4.10 (principal values +3.75, +3.75 and +4.81), O1 −2.13 (principal values −2.60, −2.05 and −1.75), O2 −2.19 (principal values −2.91, −1.83 and −1.83).", "The static permittivity is too unsure to count as a result. A vibration at Γ is imaginary, at 49i cm⁻¹, so in PBE+D3 the crystal would distort, unless zero-point motion or heat holds it. The ions' response holds only at a minimum. Moving the atoms along the vibration at 49i cm⁻¹ would lower the space group to P6_3/m. As calculated, the static permittivity would be 22.1 in the plane of a and b and 28.1 along c, with a mean of 24.1.", "Optical vibrations at Γ, without the longitudinal shift, run from 49i to 728 cm⁻¹, and number 87. Other imaginary ones lie at 44i cm⁻¹. The lowest one's kinetic energy is 100% O, and the highest one's 94% O. With the field that a long polar wave brings, the polar vibrations reach 703 cm⁻¹ at most, so the highest frequency is still the 728 of one that isn't polar.", "By site, the lowest vibration's kinetic energy is 83% O2 and 17% O1."], "on_the_method": {"caveats": ["The static permittivity is too unsure to count as a result. A vibration at Γ is imaginary, at 49i cm⁻¹, so in PBE+D3 the crystal would distort, unless zero-point motion or heat holds it.", "Other imaginary ones lie at 44i cm⁻¹."]}}, "run_times": {"this_calculation": ["Our DFT code, PBE+D3 DFPT Γ-point phonons, permittivity and Born charges with their ground state (30 atoms, 50 k-points, 256-point k-mesh for the field's response in a reduced basis): 21 min on 16 vCPUs (Intel Xeon)."]}}